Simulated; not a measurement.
{"formula": "Ti4MnRh", "space_group": "P4/mmm", "property": "relaxed structure and formation energy", "method": {"name": "r²SCAN", "program": "dft", "known_error": "On magnetic metals in our tests, it missed measured formation enthalpies by 0.08 eV per atom and volumes by 2% on average. Its competing phases and elements may have used any of our builds. Put on one zero, their energies agreed within 0.13 meV per atom in nine of ten, but about one magnetic run in fifty ended in another state."}, "notes": ["A learned potential took the relaxation's first steps, and DFT finished it. No distortion of lower symmetry was looked for, except any that an order of spins or orbitals brings, so the crystal may be unstable against one.", "The hull is built from a list of measured and predicted phases of these elements, in the same method. Most of those were relaxed by a learned potential and then loosely by DFT, which in a few left the potential's cell as it was.", "In our tests the cohesive energies of 22 transition metals missed by 0.4 eV per atom on average, and a compound carries its elements' errors in proportion.", "The states at the Fermi level are averaged over about 0.1 eV.", "A label such as Ti1 counts that element's sites, in the structure's order.", "The formation energy is relative to ω-Ti (lower in r²SCAN than its usual form), antiferromagnetic δ-Mn (lower in r²SCAN than its usual form) and fcc Rh.", "Our list of phases has no other structure of this formula, so none was compared.", "r²SCAN can give a metal moments that are too large, or that the real one lacks, and can choose the wrong order."], "values": {"formation_energy_eV_per_atom": -0.33, "energy_above_hull_meV_per_atom": 59, "cohesive_energy_eV_per_atom": 4.9, "band_gap_eV": 0.0, "states_at_fermi_level_per_eV_per_atom": 0.96, "unenhanced_sommerfeld_coefficient_mJ_per_K2_per_mol_of_atoms": 2.27, "density_g_per_cm3": 6.44, "volume_Å3_per_atom": 15.02, "magnetic_order": "antiferromagnetic", "kind_of_order_is_decided_in_this_method": true, "net_moment_μB_per_formula_unit": 0.0, "dimensions_of_bonding": 3, "is_polar": false, "nearest_neighbours_Å": {"Ti–Mn": 2.61, "Ti–Rh": 2.67}, "neighbours": {"Ti1": "4 Rh at 2.67 Å, 9 Ti (4 at 2.80, 4 at 3.06 and 1 at 3.14 Å) and 1 Mn at 3.24 Å", "Ti2": "4 Mn at 2.61 Å and 9 Ti (4 at 2.80, 1 at 2.92 and 4 at 3.06 Å)", "Mn": "10 Ti (8 at 2.61 and 2 at 3.24 Å) and 4 Mn at 3.06 Å", "Rh": "8 Ti at 2.67 Å and 4 Rh at 3.06 Å"}, "lowest_mixture_of_other_formulas": [{"formula": "Ti2MnRh", "space_group": "P4/mmm", "share_of_atoms": 0.667, "formation_energy_eV_per_atom": -0.583, "structure_is_from": "OQMD"}, {"formula": "Ti", "share_of_atoms": 0.333}], "energy_above_that_mixture_meV_per_atom": 59}, "structure": {"cell": {"a": 3.06, "c": 9.623}, "sites": [["Ti", "2g", 0, 0, 0.337], ["Ti", "2h", 0.5, 0.5, 0.1518], ["Mn", "1a", 0, 0, 0], ["Rh", "1d", 0.5, 0.5, 0.5]], "relaxed_in": "r²SCAN", "before_relaxation": {"source": "a calculated one from the Open Quantum Materials Database", "space_group": "P4/mmm", "cell": {"a": 3.05, "c": 9.538}, "sites": [["Ti", "2g", 0, 0, 0.3353], ["Ti", "2h", 0.5, 0.5, 0.1484], ["Mn", "1a", 0, 0, 0], ["Rh", "1d", 0.5, 0.5, 0.5]]}}, "run_times": {"relaxation_and_ground_state": ["The learned potential PET-OMat, first guess at the structure, which DFT may not use (6 atoms): 13 s on 4 vCPUs (AMD EPYC).", "r²SCAN single point, 11 runs: from 8 s (6 atoms, 128 k-points, spin-polarised) to 27 s (12 atoms, 242 k-points, spin-polarised, light settings) on 4 vCPUs (AMD EPYC), summing to 3.2 min.", "r²SCAN single point, 5 runs (spin-polarised): from 13 s (12 atoms, 256 k-points, light settings) to 30 s (24 atoms, 128 k-points, light settings) on 16 vCPUs (AMD EPYC), summing to 1.8 min.", "r²SCAN relaxation, 5 runs (spin-polarised): from 13 s (6 atoms, 432 k-points, 6 steps) to 44 s (12 atoms, 216 k-points, 6 steps) on 16 vCPUs (AMD EPYC), summing to 2.6 min.", "r²SCAN relaxation (6 atoms, 432 k-points, 7 steps): 13 s on 4 vCPUs (AMD EPYC).", "r²SCAN single point, 6 runs (spin-polarised, light settings): from 22 s (6 atoms, 484 k-points) to 71 s (12 atoms, 256 k-points) on 4 vCPUs (AMD EPYC), summing to 3.9 min.", "r²SCAN single point, 2 runs (12 atoms, 256 k-points, spin-polarised, light settings): 46 s to 1.8 min each on 16 vCPUs (AMD EPYC).", "r²SCAN single point with band energies (12 atoms, 512 k-points, bands at 147 k-points, spin-polarised): 28 s on 16 vCPUs (AMD EPYC).", "Together these used 2.5 vCPU-hours."]}}